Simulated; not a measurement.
{"formula": "MgAl2C2", "space_group": "P-3m1", "property": "point defect", "of": {"defect": "interstitial H"}, "method": {"name": "DD-RSH-CAM supercell at one k-point, with the atoms held where r²SCAN left them after a search in PBEsol, and corrected for its size", "program": "VASP 6.6.1, with our DFT code for the band gap and the permittivities, and pydefect 0.10.1 for the correction", "known_error": "Hydrogen's levels were 0.13 eV from measured ones on average in eight semiconductors."}, "notes": ["Charges from +1 to −1 were calculated, in a supercell of 90 atoms whose images lie 10.1 Å apart. There, at one mean-value k-point, away from Γ, VASP relaxed ten defect structures with PBEsol, and then, with r²SCAN, the best at each charge that the defect held. A relaxation stops, often at its first step in the second functional, once it is predicted to gain under 4 meV more in the first or 8 meV in the second, and that gain is counted. One that runs out of steps may have up to 50 meV left. The size correction (after Kumagai and Oba) uses a static permittivity of 15 to 30 by axis.", "Only its likeliest places were calculated, so a lower one may have been missed. Only the nearest neighbours are listed, so longer bonds may be left out.", "The remaining notes are on the crystal's structure and ground state.", "The gap in r²SCAN is typically 20 to 30% too narrow, by our tests."], "structure": {"cell": {"a": 3.373, "c": 5.785}, "sites": [["Mg", "1a", 0, 0, 0], ["Al", "2d", "1/3", "2/3", 0.3506], ["C", "2d", "1/3", "2/3", 0.7296]], "relaxed_in": "r²SCAN", "starting_structure": "a measured one from the Crystallography Open Database"}, "values": {"host_band_gap_eV": 2.63, "stable_charges": [1, -1], "transition_levels": [{"charges": "+1/-1", "above_valence_band_eV": 1.89, "below_conduction_band_eV": 0.74}]}, "ground_state": {"method": "r²SCAN", "program": "our DFT code", "energy_above_hull_meV_per_atom": 0, "magnetic_order": "none"}, "notes_on_the_results": {"notes": ["VASP then ran DD-RSH-CAM on three of the defect's structures and on the perfect cell, with the atoms held. Those are the states that were stable in r²SCAN or might become so, and the hybrid hasn't tested any other charge. The valence-band top is the perfect cell's highest level, moved by r²SCAN's step from its k-point to the true top, and the gap of 2.6 eV is DD-RSH-CAM's by our DFT code. DD-RSH-CAM's share of exact exchange falls from 100% at short range to 14% at long range, which is the inverse of the crystal's electronic permittivity, and is half way between at 0.4 Å.", "As the Fermi level rises through the gap, the defect's charge goes from +1 to −1. (+1/−1) lies 1.89 eV above the valence-band top and 0.74 eV below the conduction-band bottom. It takes more than one electron at once (negative U), and there the charge 0 lies 0.73 eV higher by a hydrogen-like estimate.", "Counting from the valence-band top, the study from r²SCAN's energies, in HSE06's gap of 2.5 eV, has (+1/−1) at 1.82 eV. That puts (+1/−1) 0.67 eV below HSE06's conduction-band bottom.", "At a charge of +1, it has 1 C at 1.11 Å. At a charge of −1, it has 6 Al at 2.05 to 2.09 Å and 6 C at 2.43 Å."]}, "run_times": {"this_property": ["Our DFT code, r²SCAN DFPT permittivity and Born charges with their ground state (5 atoms, 196 k-points, further k-points of its own for the field's response): 12 s on 4 vCPUs (AMD EPYC).", "Our DFT code, RPA@r²SCAN dielectric matrix at one q-point with its ground state (5 atoms, 9 k-points, 512 empty bands, 150 eV screening cutoff): 4 s on 4 vCPUs (AMD EPYC).", "Our DFT code, DD-RSH-CAM single point (5 atoms, 196 k-points): 5 s on 16 vCPUs (AMD EPYC).", "Our DFT code, DD-RSH-CAM's screened stand-in single point with band energies (5 atoms, 196 k-points, bands at 3 k-points): 17 s on 16 vCPUs (AMD EPYC).", "Our DFT code, r²SCAN single point (5 atoms, 196 k-points): 5 s on 4 vCPUs (AMD EPYC).", "Our DFT code, HSE06 single point with band energies (5 atoms, 196 k-points, bands at 3 k-points): 16 s on 16 vCPUs (AMD EPYC).", "Our DFT code, r²SCAN single point with band energies (5 atoms, 375 k-points, bands at 4 k-points): 3 s on 4 vCPUs (Intel Xeon 6975P-C).", "Our DFT code, r²SCAN DFPT Γ-point phonons, permittivity and Born charges with their ground state (5 atoms, 196 k-points, further k-points of its own for the field's response): 10 s on 4 vCPUs (AMD EPYC 9R45).", "pydefect, finite-size charge corrections, 13 runs: 1 to 3 s each on 4 vCPUs (AMD EPYC), summing to 24 s.", "Its runs, timed or not, include those on the perfect crystal, and the semilocal search for the defect's structures."]}}